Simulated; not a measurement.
{"formula": "Ni6Cu3Al", "space_group": "P2_1/m", "property": "relaxed structure and formation energy", "method": {"name": "r²SCAN", "program": "dft", "known_error": "On magnetic metals in our tests, it missed measured formation enthalpies by 0.08 eV per atom and volumes by 2% on average. Its competing phases and elements may have used any of our builds. Put on one zero, their energies agreed within 0.13 meV per atom in nine of ten, but about one magnetic run in fifty ended in another state."}, "notes": ["A learned potential took the relaxation's first steps, and DFT finished it. No distortion of lower symmetry was looked for, except any that an order of spins or orbitals brings, so the crystal may be unstable against one.", "The hull is built from a list of measured and predicted phases of these elements, in the same method. Most of those were relaxed by a learned potential and then loosely by DFT, which in a few left the potential's cell as it was.", "In our tests the cohesive energies of 22 transition metals missed by 0.4 eV per atom on average, and a compound carries its elements' errors in proportion.", "The states at the Fermi level are averaged over about 0.1 eV.", "A label such as Ni1 counts that element's sites, in the structure's order.", "The formation energy is relative to ferromagnetic fcc Ni, fcc Cu and fcc Al.", "Our list of phases has no other structure of this formula, so none was compared.", "r²SCAN can give a metal moments that are too large, or that the real one lacks, and can choose the wrong order."], "caution": "Some of these results are doubtful; see the notes after them.", "structure": {"cell": {"a": 7.719, "b": 3.579, "c": 7.945, "beta": 92.16}, "sites": [["Ni", "2e", 0.0469, 0.25, 0.4031], ["Ni", "2e", 0.1566, 0.25, 0.6948], ["Ni", "2e", 0.2445, 0.25, 0.9979], ["Ni", "2e", 0.4497, 0.25, 0.5996], ["Ni", "2e", 0.6461, 0.25, 0.2034], ["Ni", "2e", 0.8584, 0.25, 0.8032], ["Cu", "2e", 0.3456, 0.25, 0.299], ["Cu", "2e", 0.5529, 0.25, 0.9009], ["Cu", "2e", 0.7492, 0.25, 0.5024], ["Al", "2e", 0.9414, 0.25, 0.1125]], "relaxed_in": "r²SCAN", "before_relaxation": {"source": "a calculated one from the Alexandria database", "space_group": "P2_1/m", "cell": {"a": 7.823, "b": 3.613, "c": 8.042, "beta": 92.1}, "sites": [["Ni", "2e", 0.0466, 0.25, 0.4029], ["Ni", "2e", 0.1555, 0.25, 0.6948], ["Ni", "2e", 0.243, 0.25, 0.9971], ["Ni", "2e", 0.4502, 0.25, 0.5998], ["Ni", "2e", 0.6468, 0.25, 0.2033], ["Ni", "2e", 0.8592, 0.25, 0.8045], ["Cu", "2e", 0.3455, 0.25, 0.2983], ["Cu", "2e", 0.5527, 0.25, 0.9012], ["Cu", "2e", 0.7493, 0.25, 0.5025], ["Al", "2e", 0.9412, 0.25, 0.1135]]}}, "values": {"formation_energy_eV_per_atom": -0.101, "energy_above_hull_meV_per_atom": 68, "cohesive_energy_eV_per_atom": 4.42, "band_gap_eV": 0.0, "states_at_fermi_level_per_eV_per_atom": 0.79, "unenhanced_sommerfeld_coefficient_mJ_per_K2_per_mol_of_atoms": 1.85, "density_g_per_cm3": 8.63, "volume_Å3_per_atom": 10.97, "magnetic_order": "ferromagnetic", "kind_of_order_is_decided_in_this_method": false, "net_moment_μB_per_formula_unit": 2.01, "dimensions_of_bonding": 3, "is_polar": false, "nearest_neighbours_Å": {"Ni–Ni": 2.41, "Ni–Al": 2.42, "Ni–Cu": 2.46}, "neighbours": {"Ni1": "1 Al at 2.42 Å, 7 Ni (1 at 2.44, 4 at 2.49 and 2 at 2.55 Å) and 4 Cu (1 at 2.46 and 3 at 2.48 Å) [cuboctahedron]", "Ni2": "8 Ni at 2.41 to 2.49 Å, 2 Al at 2.49 Å and 2 Cu at 2.50 Å [cuboctahedron]", "Ni3 and Ni6": "3 Al at 2.44 to 2.54 Å, 5 Ni at 2.48 to 2.56 Å and 4 Cu at 2.49 to 2.53 Å [cuboctahedron]", "Ni4": "5 Ni (1 at 2.41, 2 at 2.51 and 2 at 2.53 Å) and 7 Cu at 2.46 to 2.50 Å [cuboctahedron]", "Ni5": "1 Al at 2.42 Å, 6 Ni (2 at 2.47, 2 at 2.51 and 2 at 2.56 Å) and 5 Cu (1 at 2.47 and 4 at 2.48 Å) [cuboctahedron]", "Cu1 and Cu2": "8 Ni at 2.47 to 2.53 Å and 4 Cu at 2.51 to 2.54 Å [cuboctahedron]", "Cu3": "10 Ni at 2.46 to 2.50 Å and 2 Cu at 2.51 Å [cuboctahedron]", "Al": "10 Ni at 2.42 to 2.54 Å and 2 Al at 2.71 Å [cuboctahedron]"}, "shortest_distances_of_other_pairs_Å": {"Cu–Al": 3.38}, "lowest_mixture_of_other_formulas": [{"formula": "Ni3Al", "space_group": "Pm-3m", "share_of_atoms": 0.4, "formation_energy_eV_per_atom": -0.424, "structure_is_from": "the Materials Project"}, {"formula": "Cu", "share_of_atoms": 0.3}, {"formula": "Ni", "share_of_atoms": 0.3}], "energy_above_that_mixture_meV_per_atom": 68}, "notes_on_the_results": {"notes": ["The magnetic order is undecided, since the lowest states are too close to rank with confidence."]}, "run_times": {"relaxation_and_ground_state": ["The learned potential PET-OMat, first guess at the structure, which DFT may not use (20 atoms): 12 s on 4 vCPUs (AMD EPYC).", "r²SCAN single point (20 atoms, 48 k-points, spin-polarised): 23 s on 4 vCPUs (AMD EPYC).", "r²SCAN single point, 49 runs: from 14 s (20 atoms, 180 k-points, spin-polarised, light settings) to 6.0 min (40 atoms, 90 k-points, spin-polarised, light settings) on 16 vCPUs, summing to 62 min.", "r²SCAN relaxation, 2 runs (spin-polarised): 68 s (20 atoms, 180 k-points, 6 steps) and 4.3 min (40 atoms, 220 k-points, 4 steps) on 16 vCPUs (Intel Xeon).", "r²SCAN single point (40 atoms, 90 k-points, spin-polarised, light settings): 4.3 min on 16 vCPUs (AMD EPYC).", "r²SCAN single point (20 atoms, 168 k-points, spin-polarised, light settings): 4.7 min on 32 vCPUs (Intel Xeon).", "r²SCAN single point with band energies, 2 runs (20 atoms, 440 k-points, bands at 145 k-points, spin-polarised): 2.7 to 3.6 min each on 16 vCPUs (Intel Xeon).", "Together these used 23 vCPU-hours."]}}